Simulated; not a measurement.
{"formula": "La3Pd5Al6", "space_group": "Pmmn", "property": "relaxed structure and formation energy", "method": {"name": "r²SCAN", "program": "dft", "known_error": "On alloys and other crystals with few anions or none in our tests, it missed measured formation enthalpies by 0.05 eV per atom and volumes by 1.5% on average. Its competing phases and elements may have used any of our builds. Put on one zero, their energies agreed within 0.13 meV per atom in nine of ten, but about one magnetic run in fifty ended in another state."}, "notes": ["A learned potential took the relaxation's first steps, and DFT finished it. No distortion of lower symmetry was looked for, except any that an order of spins or orbitals brings, so the crystal may be unstable against one.", "The hull is built from a list of measured and predicted phases of these elements, in the same method. Most of those were relaxed by a learned potential and then loosely by DFT, which in a few left the potential's cell as it was.", "In our tests the cohesive energies of 22 transition metals missed by 0.4 eV per atom on average, and a compound carries its elements' errors in proportion.", "The states at the Fermi level are averaged over about 0.1 eV.", "A label such as La1 counts that element's sites, in the structure's order.", "The formation energy is relative to double hcp La, fcc Pd (ferromagnetic in r²SCAN, unlike the real metal; the moments lower that metal by about 10 meV per Pd atom) and fcc Al.", "Our list of phases has no other structure of this formula, so none was compared."], "values": {"formation_energy_eV_per_atom": -0.824, "energy_above_hull_meV_per_atom": 55, "cohesive_energy_eV_per_atom": 4.67, "band_gap_eV": 0.0, "states_at_fermi_level_per_eV_per_atom": 0.47, "unenhanced_sommerfeld_coefficient_mJ_per_K2_per_mol_of_atoms": 1.12, "density_g_per_cm3": 6.72, "volume_Å3_per_atom": 19.6, "magnetic_order": "none", "dimensions_of_bonding": 3, "is_polar": false, "nearest_neighbours_Å": {"Pd–Al": 2.58, "La–Pd": 3.03}, "neighbours": {"La1": "6 Pd (2 at 3.03 and 4 at 3.27 Å), 10 Al at 3.33 to 3.64 Å and 2 La at 3.98 Å", "La2": "7 Pd at 3.10 to 3.67 Å, 8 Al at 3.11 to 3.27 Å and 1 La at 3.98 Å [1 more Pd at 3.81 Å]", "Pd1": "6 Al (2 at 2.62, 2 at 2.71 and 2 at 3.18 Å), 2 Pd at 2.96 Å and 4 La at 3.36 Å", "Pd2": "5 Al (2 at 2.63, 2 at 2.64 and 1 at 2.66 Å), 2 Pd at 2.93 and 2.96 Å and 3 La (1 at 3.03 and 2 at 3.20 Å)", "Pd3": "5 Al at 2.58 to 2.84 Å and 4 La (2 at 3.10 and 2 at 3.27 Å)", "Al1": "6 Pd (4 at 2.64 and 2 at 3.18 Å), 2 Al at 2.78 Å and 4 La (2 at 3.11 and 2 at 3.64 Å)", "Al2": "4 Pd (2 at 2.58 and 2 at 2.71 Å), 4 Al at 2.92 Å and 4 La (2 at 3.27 and 2 at 3.59 Å)", "Al3": "4 Pd (2 at 2.59, 1 at 2.62 and 1 at 2.74 Å), 2 Al at 2.92 Å and 4 La (2 at 3.18, 1 at 3.22 and 1 at 3.33 Å)", "Al4": "4 Pd (2 at 2.63, 1 at 2.66 and 1 at 2.84 Å), 3 Al (1 at 2.78 and 2 at 3.15 Å) and 5 La (2 at 3.19, 1 at 3.25 and 2 at 3.57 Å)"}, "lowest_mixture_of_other_formulas": [{"formula": "LaPd2Al3", "space_group": "P6/mmm", "share_of_atoms": 0.49, "formation_energy_eV_per_atom": -0.877, "structure_is_from": "the Materials Project"}, {"formula": "La3Pd4Al4", "space_group": "Immm", "share_of_atoms": 0.449, "formation_energy_eV_per_atom": -0.875, "structure_is_from": "Alexandria"}, {"formula": "LaPd3Al2", "space_group": "Pnma", "share_of_atoms": 0.061, "formation_energy_eV_per_atom": -0.915, "structure_is_from": "OQMD"}], "energy_above_that_mixture_meV_per_atom": 55}, "structure": {"origin_choice": 2, "cell": {"a": 4.355, "b": 12.981, "c": 9.707}, "sites": [["La", "2a", 0.25, 0.25, 0.234], ["La", "4e", 0.25, 0.5563, 0.2557], ["Pd", "2a", 0.25, 0.25, 0.6954], ["Pd", "4e", 0.25, 0.1373, 0.9604], ["Pd", "4e", 0.25, 0.5909, 0.6312], ["Al", "2b", 0.25, 0.75, 0.0663], ["Al", "2b", 0.25, 0.75, 0.4715], ["Al", "4e", 0.25, 0.1009, 0.5128], ["Al", "4e", 0.25, 0.5653, 0.9215]], "relaxed_in": "r²SCAN", "before_relaxation": {"source": "a calculated one from the Alexandria database", "space_group": "Pmmn", "origin_choice": 2, "cell": {"a": 4.363, "b": 13.112, "c": 9.674}, "sites": [["La", "2a", 0.25, 0.25, 0.237], ["La", "4e", 0.25, 0.5553, 0.2545], ["Pd", "2a", 0.25, 0.25, 0.6974], ["Pd", "4e", 0.25, 0.1365, 0.9617], ["Pd", "4e", 0.25, 0.5917, 0.6313], ["Al", "2b", 0.25, 0.75, 0.0692], ["Al", "2b", 0.25, 0.75, 0.4676], ["Al", "4e", 0.25, 0.1003, 0.5155], ["Al", "4e", 0.25, 0.5669, 0.9179]]}}, "notes_on_the_results": {"notes": ["No lower state came from starting with parallel or opposed spins."]}, "run_times": {"relaxation_and_ground_state": ["The learned potential PET-MAD, first guess at the structure, which DFT may not use (28 atoms): 17 s on 4 vCPUs (AMD EPYC).", "r²SCAN single point (28 atoms, 20 k-points, spin-polarised): 66 s on 4 vCPUs (Intel Xeon).", "r²SCAN single point, 11 runs: from 14 s (28 atoms, 72 k-points, light settings) to 93 s (56 atoms, 36 k-points, spin-polarised, light settings) on 16 vCPUs (Intel Xeon), summing to 8.0 min.", "r²SCAN relaxation (28 atoms, 72 k-points, 5 steps): 36 s on 16 vCPUs (Intel Xeon).", "r²SCAN single point with band energies (28 atoms, 84 k-points, bands at 102 k-points): 42 s on 16 vCPUs (Intel Xeon).", "Together these used 2.6 vCPU-hours."]}}